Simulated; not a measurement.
{"material": "amorphous C₅₈Si₁₆N₁₄H₁₂ at 2.920 g/cm³", "family": "covalent amorphous films", "design": {"base": "C", "second": "H", "second_percent": 12, "third": "N", "third_percent": 14, "fourth": "Si", "fourth_percent": 16, "packing": 98}, "nominal_atomic_percent": {"C": 58.0, "H": 12.0, "N": 14.0, "Si": 16.0}, "method": "One cell of this glass, which learned potentials quenched from the melt and DFT then relaxed. One cell's values scatter about the glass's. Springs hindered gas molecules from forming while it was hot, and where there is Si they also hinder any O from bonding to C or H. The density is an input. So fast a quench leaves far more dangling bonds than a real film has, and the composition may really crystallise or unmix. VASP then calculated the cells in r²SCAN+rVV10 at one k-point, without spin. A learned potential proposes how the ions follow a strain or a field, and directions in which it slides are pinned. That can leave one cell's modulus a fifth too high. The moduli are Voigt's averages, an upper bound. Neighbours are counted within 0.4 Å of the sum of their covalent radii but not across four-membered rings, and their means are over the atoms other than hydrogen. The mean bond length averages each kind of bond's median, and leaves out bonds to hydrogen. The formation energy is from the elements' crystals and molecules, with no correction. The electrons' responses are plain r²SCAN's. The spectrum is of independent electrons on a finer mesh, with the empty bands raised by HSE06's shift. The index is at 633 nm, from ε∞ in a finite field, with that spectrum's dispersion.", "check_against_measurements": {"summary": "Against measurements on deposited films, at their measured densities, this method's mean error, and its root-mean-square error in a change, were: Young's modulus 15% high and 31% (9 cases, and 4 with no value); index 31% high and 76% (10 cases, and 7 with no value); dielectric constant κ 4% low and 23% (13 cases, and 1 with no value). Over amorphous materials of all sorts, they were 1% high and 2% for 50 bond lengths, and 1% high and 13% for 53 coordination numbers. The index did no better than predicting no change. No formation energy or thermal conductivity was compared.", "properties": {"Young's modulus": {"bar": "missed, with an error in a change of 31%, against a bar of 22% and 143% for predicting no change", "least_change_taken_as_resolved": "37%"}, "dielectric constant κ": {"bar": "missed, with an error in a change of 23%, against a bar of 15% and 40% for predicting no change", "least_change_taken_as_resolved": "27%"}, "mean bond length": {"bar": "missed, with an error in a change of 2.7% among films, against a bar of 2% and 22% for predicting no change", "least_change_taken_as_resolved": "4%"}, "mean coordination number": {"bar": "missed, with an error in a change of 13% (15% among films), against a bar of 10% and 69% for predicting no change", "least_change_taken_as_resolved": "17%"}}, "failed": {"refractive index": "an error in a change of 76%, against a bar of 3.5% and 18% for predicting no change"}}, "atoms_in_the_cell": {"C": 62, "H": 13, "N": 15, "Si": 17}, "density_g_per_cm3": 2.92, "youngs_modulus_gpa": 338.511, "mean_coordination": 3.479, "mean_bond_length_angstrom": 1.619, "formation_energy_ev_per_atom": 0.131, "pressure_gpa": 11.03, "bulk_modulus_gpa": 234.87, "shear_modulus_gpa": 134.353, "hse06_gap_between_levels_at_gamma_ev": 0.211, "failures": ["It gave no response to a field. Its ε∞ was very uneven or far too large, as a level in the gap can make it, and is left out."], "structure_from_the_learned_potential": {"cubic_cell_side_angstrom": 9.367, "positions_angstrom": {"C": [[6.834, 5.69, 3.109], [9.18, 0.846, 4.698], [5.358, 4.988, 6.602], [5.641, 8.301, 7.642], [5.147, 7.078, 0.658], [7.766, 0.625, 5.256], [0.827, 5.291, 4.943], [6.129, 7.327, 1.535], [4.346, 0.119, 4.914], [4.623, 9.28, 2.305], [7.222, 8.844, 4.601], [8.737, 4.468, 1.591], [7.512, 7.228, 8.753], [2.389, 3.842, 3.845], [7.074, 1.167, 3.05], [1.11, 2.402, 2.352], [0.571, 4.842, 2.408], [7.966, 1.691, 4.134], [0.364, 6.142, 6.132], [5.222, 1.142, 1.453], [4.739, 2.845, 4.551], [3.313, 2.785, 3.995], [8.387, 3.178, 1.433], [8.45, 7.343, 2.13], [5.792, 4.611, 3.088], [1.33, 3.643, 2.926], [6.225, 4.707, 5.462], [8.608, 1.264, 8.678], [4.571, 1.772, 0.434], [5.602, 4.043, 4.359], [6.576, 7.153, 7.611], [0.01, 1.157, 0.587], [3.941, 1.057, 6.003], [6.448, 1.738, 1.925], [7.537, 0.208, 8.565], [8.091, 5.973, 9.079], [7.514, 7.271, 6.416], [7.651, 4.965, 5.314], [6.357, 0.183, 7.797], [7.95, 5.531, 0.969], [5.821, 8.335, 2.643], [0.019, 2.172, 1.49], [5.906, 5.791, 7.797], [1.928, 1.318, 2.573], [6.546, 3.197, 9.309], [0.49, 1.832, 5.667], [7.882, 8.403, 9.286], [6.866, 7.691, 5.186], [8.289, 6.082, 6.057], [7.964, 5.37, 3.958], [9.365, 5.719, 3.662], [8.581, 8.515, 1.23], [5.114, 2.935, 8.999], [4.879, 6.055, 8.943], [0.602, 9.218, 0.996], [7.024, 2.752, 1.138], [2.282, 5.141, 4.602], [7.262, 6.442, 1.892], [6.787, 9.208, 3.313], [3.065, 1.52, 3.349], [9.277, 7.176, 3.175], [4.011, 0.478, 3.529]], "H": [[4.046, 0.554, 6.962], [3.571, 1.436, 0.258], [2.743, 1.215, 8.324], [8.02, 9.298, 1.732], [4.12, 3.832, 2.539], [3.967, 8.504, 5.174], [8.235, 8.047, 6.674], [5.41, 9.341, 5.058], [6.687, 5.148, 8.2], [5.25, 2.1, 3.925], [1.45, 2.204, 5.32], [0.488, 4.255, 5.129], [2.94, 1.455, 5.917]], "N": [[1.936, 1.813, 8.26], [3.067, 8.491, 9.106], [2.731, 6.834, 2.058], [1.949, 8.042, 4.641], [4.27, 6.538, 4.532], [4.85, 4.417, 2.126], [4.919, 2.184, 5.981], [2.994, 4.048, 7.105], [0.997, 8.748, 7.366], [7.433, 2.826, 6.779], [0.293, 3.902, 8.155], [1.169, 6.498, 9.126], [2.991, 6.887, 6.844], [1.413, 0.026, 2.238], [2.619, 4.297, 0.47]], "Si": [[0.713, 8.737, 3.717], [5.744, 6.98, 4.02], [4.336, 4.516, 0.459], [1.4, 8.21, 8.979], [4.029, 7.521, 8.032], [0.663, 1.073, 7.378], [8.11, 3.019, 8.324], [1.975, 3.513, 8.368], [2.794, 6.719, 3.78], [1.785, 5.673, 1.166], [0.167, 5.591, 8.01], [8.394, 3.09, 5.378], [3.57, 5.495, 5.959], [3.703, 8.033, 1.244], [6.592, 1.408, 6.482], [1.562, 7.589, 6.238], [4.568, 3.443, 7.255]]}}, "structure_relaxed_by_dft": {"cubic_cell_side_angstrom": 9.367, "positions_angstrom": {"C": [[6.828, 5.708, 3.122], [9.174, 0.877, 4.712], [5.363, 4.968, 6.597], [5.65, 8.298, 7.635], [5.152, 7.077, 0.661], [7.781, 0.619, 5.25], [0.82, 5.287, 4.948], [6.135, 7.333, 1.528], [4.372, 0.125, 4.912], [4.651, 9.299, 2.286], [7.206, 8.849, 4.595], [8.724, 4.474, 1.594], [7.535, 7.225, 8.742], [2.379, 3.858, 3.835], [7.067, 1.18, 3.049], [1.088, 2.4, 2.386], [0.549, 4.844, 2.435], [7.964, 1.705, 4.118], [0.37, 6.131, 6.145], [5.232, 1.135, 1.444], [4.721, 2.847, 4.551], [3.302, 2.809, 3.989], [8.393, 3.181, 1.419], [8.46, 7.363, 2.145], [5.813, 4.596, 3.081], [1.314, 3.651, 2.93], [6.23, 4.671, 5.464], [8.613, 1.262, 8.683], [4.572, 1.757, 0.434], [5.632, 4.006, 4.352], [6.591, 7.139, 7.611], [0.007, 1.16, 0.598], [3.93, 1.057, 5.992], [6.465, 1.735, 1.925], [7.543, 0.214, 8.566], [8.088, 5.963, 9.068], [7.508, 7.264, 6.402], [7.649, 4.914, 5.324], [6.365, 0.179, 7.8], [7.928, 5.519, 0.958], [5.824, 8.332, 2.636], [0.01, 2.167, 1.502], [5.912, 5.779, 7.8], [1.924, 1.329, 2.597], [6.538, 3.231, 9.325], [0.497, 1.846, 5.678], [7.899, 8.394, 9.285], [6.83, 7.7, 5.202], [8.277, 6.09, 6.009], [7.955, 5.431, 4.004], [9.366, 5.718, 3.672], [8.577, 8.536, 1.239], [5.09, 2.955, 9.024], [4.873, 6.063, 8.931], [0.596, 9.223, 0.998], [7.025, 2.772, 1.14], [2.269, 5.139, 4.6], [7.28, 6.457, 1.891], [6.792, 9.206, 3.323], [3.072, 1.539, 3.343], [9.314, 7.178, 3.161], [4.05, 0.516, 3.524]], "H": [[4.027, 0.568, 6.962], [3.573, 1.411, 0.258], [2.767, 1.214, 8.318], [7.983, 9.319, 1.712], [4.176, 3.742, 2.509], [4.048, 8.491, 5.183], [8.225, 8.046, 6.666], [5.449, 0.049, 5.046], [6.7, 5.13, 8.189], [5.165, 2.045, 3.913], [1.447, 2.238, 5.319], [0.498, 4.246, 5.149], [2.922, 1.44, 5.888]], "N": [[1.949, 1.802, 8.271], [3.058, 8.478, 9.095], [2.73, 6.834, 2.06], [1.968, 8.078, 4.644], [4.264, 6.491, 4.505], [4.867, 4.398, 2.124], [4.899, 2.189, 5.961], [2.999, 4.048, 7.123], [0.996, 8.748, 7.357], [7.412, 2.802, 6.802], [0.284, 3.887, 8.147], [1.174, 6.496, 9.136], [2.982, 6.883, 6.834], [1.437, 0.027, 2.232], [2.596, 4.293, 0.482]], "Si": [[0.734, 8.764, 3.709], [5.731, 6.992, 4.024], [4.317, 4.525, 0.449], [1.391, 8.206, 8.973], [4.023, 7.517, 8.019], [0.665, 1.076, 7.381], [8.096, 3.011, 8.336], [1.972, 3.502, 8.378], [2.788, 6.733, 3.781], [1.777, 5.674, 1.179], [0.192, 5.585, 8.009], [8.372, 3.075, 5.403], [3.563, 5.48, 5.97], [3.704, 8.053, 1.244], [6.569, 1.394, 6.475], [1.562, 7.597, 6.228], [4.575, 3.432, 7.268]]}}, "run_times": ["melt and quenches on learned NEPs in LAMMPS, and an anneal on PET-MAD-S 1.6, 6 runs (107 to 110 atoms): 4,668 to 5,433 s each on 4 vCPUs (AMD EPYC, Intel Xeon).", "r²SCAN+rVV10 relaxation in VASP, 5 runs (107 to 110 atoms): 325 to 360 s each on 16 vCPUs (AMD EPYC, Intel Xeon).", "r²SCAN response to a field in VASP, with no result, 2 runs: 38 to 3,162 s each on 16 vCPUs (AMD EPYC).", "r²SCAN+rVV10 elastic constants in VASP, 5 runs (107 to 110 atoms): 350 to 865 s each on 16 vCPUs (AMD EPYC, Intel Xeon).", "HSE06 levels in VASP, 4 runs (107 to 110 atoms): 60 to 371 s each on 16 vCPUs (Intel Xeon).", "r²SCAN optical spectrum in VASP, 4 runs (107 to 110 atoms): 185 to 371 s each on 16 vCPUs (AMD EPYC).", "r²SCAN response to a field in VASP, 2 runs (107 to 110 atoms): 920 to 1,318 s each on 16 vCPUs (AMD EPYC).", "r²SCAN+rVV10 force constants in VASP, with no result: 316 s on 16 vCPUs (AMD EPYC).", "r²SCAN+rVV10 force constants in VASP (110 atoms): 596 s on 16 vCPUs (AMD EPYC)."]}